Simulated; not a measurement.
{"formula": "YBiS", "space_group": "P4/nmm", "property": "Bader charges", "method": {"name": "r²SCAN+rVV10, with Bader's analysis of the density", "program": "our DFT code", "known_error": "In our tests on over 100 crystals, our DFT code's and VASP's mean charges of an element differed by 0.01 e in the median, and by about 0.3 e at most, in perchlorates, where our DFT code's match a calculation with all the electrons."}, "notes": ["A Bader charge is not an oxidation state: in a salt it's usually smaller, and in an alloy it also counts how the atoms share the space.", "Our own script averages the atoms' charges, and gives any maximum of the density on a bond between two like atoms of a non-metal or metalloid to those atoms.", "Electrons between the atoms, as in an electride, count as an atom's unless the density has a maximum there.", "The values leave out spin–orbit coupling."], "structure": {"origin_choice": 2, "cell": {"a": 4.685, "c": 7.856}, "sites": [["Y", "2c", 0.25, 0.25, 0.3334], ["Bi", "2a", 0.75, 0.25, 0], ["S", "2b", 0.75, 0.25, 0.5]], "relaxed_in": "r²SCAN+rVV10", "starting_structure": "a calculated one from the Alexandria database"}, "values": {"mean_charges_e": {"Y": 1.92, "Bi": -0.59, "S": -1.33}, "mean_basin_volumes_Å3": {"Y": 16.0, "Bi": 41.0, "S": 29.2}}, "ground_state": {"method": "r²SCAN+rVV10", "program": "our DFT code", "energy_above_hull_meV_per_atom": 122, "magnetic_order": "none"}, "run_times": {"this_property": ["Our DFT code, r²SCAN+rVV10 single point with Bader charges (6 atoms, 512 k-points): 14 s on 4 vCPUs (AMD EPYC)."]}}